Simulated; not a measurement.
{"formula": "MgSi0.125Ge0.875P2", "space_group": "I-42d", "property": "random alloy", "of": {"alloy": "MgSi1-xGexP2", "x": 0.875}, "method": {"name": "r²SCAN on a special quasirandom cell of 128 atoms, at 0 K and without the entropy of mixing; the gap is HSE06's without spin–orbit coupling, self-consistent on one k-point, plus what a dense mesh adds in the end members, and with degenerate band edges averaged", "program": "The DFT code, and icet 4.0 for the arrangement", "known_error": "In our tests on 14 alloys of tetrahedral semiconductors, the gap (with spin–orbit coupling, where that was calculated) was on average 0.2 eV narrower than the measured one (mostly at low temperature); and six alloys' interaction parameters lay on average 0.03 eV from those fitted to phase diagrams, usually above."}, "notes": ["A point with no name holds a band edge of an end member, and in the alloy may lie on a valley's slope.", "In our tests two codes' mixing energies differed by up to 1.3 meV per atom, which here would be 0.05 eV in the interaction parameter.", "The cell holds only 4 Si atoms, so it is a rough stand-in for a random alloy, above all for the bowing.", "The distances are means over each shared site's 4 nearest atoms.", "The formation energy is relative to hcp Mg, diamond Ge, diamond Si and black P (measured enthalpies usually start from red P or else from white P, which lies higher).", "Coordinates of k are in the reciprocal axes of the conventional cell."], "values": {"band_gap_eV": 2.09, "band_gap_with_spin_orbit_eV": 2.09, "gap_type": "direct", "valence_top_at": "Γ", "conduction_bottom_at": "Γ", "gaps_to_the_conduction_edge_at_other_points_eV": {"near k = (0.1, 0, 1)": 2.23}, "bowing_at_this_x_eV": 0.06, "end_members_gaps_in_this_structure_eV": {"MgSiP2": 2.0, "MgGeP2": 2.11}, "mixing_energy_meV_per_atom": 0.4, "interaction_parameter_eV_per_shared_site": 0.013, "formation_energy_eV_per_atom": -0.417, "density_g_per_cm3": 2.91, "volume_Å3_per_atom": 21.9, "volume_above_vegards_law_percent": 0.0, "mean_nearest_neighbour_distances_Å": {"Si–P": 2.26, "Ge–P": 2.33}}, "structure": {"cell": {"a": 5.761, "c": 10.559}, "sites": [["Mg", "4a", 0, 0, 0], [{"Si": 0.125, "Ge": 0.875}, "4b", 0, 0, 0.5], ["P", "8d", 0.282, 0.25, 0.125]], "relaxed_in": "r²SCAN", "starting_structure": "one between the relaxed MgSiP2 and MgGeP2, both begun in the structure of MgSiP2, which is a calculated one from the Open Quantum Materials Database"}, "ground_state": {"method": "r²SCAN", "program": "dft", "energy_above_hull_meV_per_atom": 4}, "notes_on_the_results": {"notes": ["Among measured and predicted phases the hull is of MgP4 (P2_1/c), Mg3P2 (Ia-3), Ge and MgSiP2 (I-42d), and lies 4 meV per atom below the end members in this structure, from which the mixing energy is taken.", "The structure is the supercell's average, in MgSiP2's symmetry, and the atoms lie up to 0.09 Å from its sites. A learned potential took the relaxation's first steps, and DFT finished it."]}, "run_times": {"this_property": ["r²SCAN single point, 2 runs (8 atoms): 9 s (245 k-points) and 12 s (75 k-points, spin-polarised) on 4 vCPUs (Intel Xeon).", "r²SCAN relaxation (8 atoms, 75 k-points, 5 steps): 9 s on 4 vCPUs (Intel Xeon 6975P-C).", "r²SCAN single point with band energies, 2 runs (8 atoms, 75 k-points): 7 s (bands at 3 k-points) and 12 s (bands at 59 k-points) on 4 vCPUs (Intel Xeon).", "The learned potential PET-MAD, first guess at the structure, which DFT may not use (8 atoms): 14 s on 4 vCPUs (AMD EPYC).", "r²SCAN single point, 4 runs (8 atoms): from 8 s (245 k-points) to 11 s (128 k-points) on 4 vCPUs, summing to 38 s.", "r²SCAN relaxation (8 atoms, 75 k-points, 5 steps): 9 s on 4 vCPUs (Intel Xeon).", "r²SCAN relaxation (128 atoms, 2×2×2 k-mesh, 4 steps): 97 s on 16 vCPUs (AMD EPYC).", "r²SCAN single point with band energies, 4 runs (8 atoms): from 6 s (75 k-points, bands at 11 k-points) to 8 s (75 k-points, bands at 38 k-points) on 4 vCPUs, summing to 28 s.", "r²SCAN single point with band energies (128 atoms, 1 k-point, bands at 9 k-points): 1.8 min on 16 vCPUs (Intel Xeon).", "The learned potential PET-MAD, relaxations of the shaken end members, with the choice of their supercell (128 atoms): 50 s on 4 vCPUs (Intel Xeon).", "HSE06 single point with band energies, 4 runs (8 atoms, bands at 5 k-points): from 13 s (75 k-points) to 18 s (16 k-points) on 16 vCPUs, summing to 59 s.", "icet and the learned potential PET-MAD, search for a special quasirandom structure, and its relaxation to start DFT from (128 atoms): 27 s on 4 vCPUs (Intel Xeon).", "r²SCAN+SOC single point with band energies, 2 runs (8 atoms, 16 k-points, bands at 5 k-points): 10 to 15 s each on 4 vCPUs.", "HSE06 single point with unfolded bands (128 atoms, 1 k-point, bands at 3 k-points): 24 min on 32 vCPUs (Intel Xeon).", "Together these used 14 vCPU-hours.", "Its runs, timed or not, include those on its pure end members."]}}